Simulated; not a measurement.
{"fragment": "C2H6", "formula": "C2H6", "face": "Pt(111)", "about": "Part of a network of reactions for the thermal atomic layer deposition of Pt on itself. The slab was cut from the crystal at rev-vdW-DF2's lattice (a = 3.954 Å), and is 6.8 Å thick, with its lowest 50% of atoms held. In rev-vdW-DF2's tests of this slab with Cl, CO and an adatom, a finer k-mesh than the energies' moved an energy of adsorption by up to 0.02 eV (1.5%), a wider cell (where the site was the same) by 0.03 eV (1.7%), and more held layers by 0.04 eV (2.7%), where the percentages are of those energies' mean size.", "method": "Plane-wave PAW DFT. rev-vdW-DF2 made the structures and vibrations, from starts that learned potentials proposed, and r²SCAN+rVV10, optB88-vdW and RPBE are single points on those structures. optB88-vdW is close kin to rev-vdW-DF2, so their agreement shows little, and RPBE has no dispersion, so it binds large fragments too weakly. A star marks what is adsorbed. Each fragment is alone in its cell on a clean face, where a film that grows is crowded and rough. Energies are electronic, with no zero-point energy unless they say so. The slab is Pt76, with its lowest 38 atoms held, in a cell of 1.29 nm² by 25 Å, with a dipole correction. Its k-mesh is 2×2 shifted for structures and 3×3 shifted for energies, which are extrapolated from a Gaussian smearing of 0.2 eV. Each energy had a search for lower electronic states. rev-vdW-DF2's also tested for a magnet, and the other methods have spin only where it found one. Free molecules and solids were relaxed in rev-vdW-DF2 too, in cells and meshes of their own, and each method has one cutoff for them and the slab. Atoms count as bonded within 1.22 times the sum of their covalent radii plus 0.1 Å, and hollows of different stacking aren't told apart. Wavenumbers are with the slab held still, so by the reduced mass the stretch of a bond to one of its atoms is too low, by up to about half where that atom is much the lighter.", "search": "The learned potential PET-MAD relaxed 40 starts, which were made by docking it at random sites. It then tried 16 changes to the lowest. Another learned potential relaxed 96 more starts. DFT relaxed 4 of the proposed structures.", "known_errors": ["Against 9 binding energies of H, O and small molecules on Ru, Rh and Ir, derived from measurements, the mean absolute error was 0.33 eV (29% of the mean size) in rev-vdW-DF2, 0.49 (43%) in r²SCAN+rVV10, 0.33 (29%) in optB88-vdW and 0.29 (25%) in RPBE. In rev-vdW-DF2, all of them were too strong. RPBE's error is mostly that of NH₃ and two alkanes, which it binds too weakly or not at all. In rev-vdW-DF2, 7 differences between them of over 0.2 eV (0.61 on average) were 25% off, and 100% had the right sign. So rev-vdW-DF2 missed our pass mark (0.2 eV and 25%, with differences under 50% off and 85% right in sign). Trends between faces are barely tested. No measured case had a halogen, a precursor or a large ligand, or was on Mo or a compound.", "A random 75 early fragments were searched again, about three times as hard and from another seed. In rev-vdW-DF2 that found a state over 0.1 eV lower (3% of a mean formation energy) in 6 of them, by at most 0.8 eV. The larger ones among them had had about 50 to 65 starts on PET-MAD, where later ones have 112."], "adsorption_energy_eV": {"reaction": "C2H6(g) → C2H6*", "rev-vdW-DF2": -0.29, "r²SCAN+rVV10": -0.39, "optB88-vdW": -0.35, "RPBE": 0.2, "range": "0.59 eV, 192% of their mean size (0.10 eV without RPBE)", "signs": "differ, but only by RPBE's"}, "formation_energy_eV": {"reaction": "2 CH4(g) → C2H6* + H2(g)", "rev-vdW-DF2": 0.42, "r²SCAN+rVV10": 0.42, "optB88-vdW": 0.36, "RPBE": 1.03, "range": "0.67 eV, 120% of their mean size (0.06 eV without RPBE)", "signs": "agree"}, "desorption": {"about": "Whole, by detailed balance with an ideal gas, assuming that every collision sticks with no barrier, on 15 sites a nm². It may react sooner. The adsorbate's atoms vibrate harmonically on a rigid slab, with imaginary modes and those under 50 cm⁻¹ raised to that, which understates the entropy of what is loosely bound.", "°C": [200, 300, 400], "rev-vdW-DF2_zero_point_change_on_adsorbing_eV": -0.01, "free_energy_of_adsorption_at_10_Pa_eV": {"rev-vdW-DF2": [0.66, 0.86, 1.04], "r²SCAN+rVV10": [0.57, 0.76, 0.95], "optB88-vdW": [0.61, 0.8, 0.98]}, "log10_rate_constant_per_s": {"rev-vdW-DF2": [11.2, 11.6, 11.9], "r²SCAN+rVV10": [10.2, 10.8, 11.2], "optB88-vdW": [10.6, 11.1, 11.5], "range": [1.0, 0.8, 0.7]}, "unbound_at_this_structure_or_too_weakly_bound_for_a_rate_in": ["RPBE"]}, "in_rev-vdW-DF2": {"bonded": "no bond to the slab", "bonds_to_the_slab_Å": "none, and the nearest contact is 2.43 Å", "own_bonds_Å": {"C1–H2": 1.1, "C1–H3": 1.11, "C1–H4": 1.1, "C1–C5": 1.52, "C5–H6": 1.1, "C5–H7": 1.11, "C5–H8": 1.1}, "bader_charge_e": 0.02, "bader_charges_e": {"C1": 0.03, "H2": -0.0, "H3": -0.02, "H4": 0.0, "C5": 0.03, "H6": -0.0, "H7": -0.01, "H8": 0.0}, "work_function_eV": {"clean": 5.95, "with_it": 5.7}, "largest_move_of_a_slab_atom_Å": 0.01, "wavenumbers_cm-1": "18i 46 63 79 102 117 310 781 795 988 1147 1169 1342 1352 1403 1404 1430 1433 2776 2794 2960 2964 3002 3013", "structure_Å": "C1 0.00 0.00 3.33; H2 0.43 1.01 3.33; H3 0.39 -0.52 2.43; H4 0.40 -0.54 4.20; C5 -1.52 0.03 3.33; H6 -1.95 -0.98 3.31; H7 -1.91 0.57 2.44; H8 -1.92 0.55 4.22"}, "run_times": ["a search for a fragment's poses with the learned potential PET-MAD (84 atoms): 431 s on 16 vCPUs (Intel Xeon).", "relaxations with a learned potential, and not DFT (84 atoms): 14 s on one shared H100.", "rev-vdW-DF2 relaxation of a slab, 5 runs (76 to 84 atoms): 85 to 266 s each on 16 vCPUs (AMD EPYC, Intel Xeon).", "rev-vdW-DF2 single point on a slab, with a search for lower electronic states, 3 runs (76 to 84 atoms): 26 to 482 s each on 16 vCPUs (AMD EPYC).", "r²SCAN+rVV10 single point on a slab, with a search for lower electronic states, 2 runs (76 to 84 atoms): 201 to 845 s each on 16 vCPUs (AMD EPYC, Intel Xeon).", "optB88-vdW single point on a slab, with a search for lower electronic states, 2 runs (76 to 84 atoms): 103 to 106 s each on 16 vCPUs (AMD EPYC).", "RPBE single point on a slab, with a search for lower electronic states, 2 runs (76 to 84 atoms): 72 to 88 s each on 16 vCPUs (AMD EPYC, Intel Xeon).", "rev-vdW-DF2 force constants of an adsorbate by finite differences in the DFT code, 2 runs (84 atoms): 1,032 to 1,683 s each on 16 vCPUs (Intel Xeon)."]}